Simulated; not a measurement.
{"title": "Ligand exchange on a hydrogen-ended face, on Si(100)-(2×1), with one H on each dimer atom: TiBr₄ binds at Si–H and loses Br as HBr", "sort": "ligand exchange on a hydrogen-ended face", "process": "Steps of this sort occur in a precursor's half-cycle of atomic layer deposition. These molecules and this surface are one of many combinations that were calculated for comparison, and need not be a working process.", "equation": "Si–H* + TiBr₄ → Si–TiBr₃* + HBr", "notation": "A star marks what is bound to the surface.", "surface": "Si(100)-(2×1), with one H on each dimer atom", "molecules": ["TiBr₄, titanium tetrabromide", "HBr, hydrogen bromide"], "series": [{"series": "on several surfaces: TiBr₄ binds at X–H and loses Br as HBr", "what_changes": "the surface", "here": "Si(100)-(2×1), with one H on each dimer atom"}, {"series": "on Si(100)-(2×1), with one H on each dimer atom: MBr₄ binds at Si–H and loses Br as HBr", "what_changes": "the central atom M", "here": "Ti"}, {"series": "on Si(100)-(2×1), with one H on each dimer atom: TiL₄ binds at Si–H and loses L as HL", "what_changes": "the ligand L", "here": "Br"}], "method": {"slab": "The slab was cut from the bulk crystal, with 7 atomic layers and an H-capped back. The lowest 2 layers and their H are held. The cell has r²SCAN+rVV10's own lattice constants. This is the flat monohydride, whereas a wafer that was last cleaned in HF is rougher and richer in H. For this record DFT relaxed all but the 32 held atoms of the slab's 80 (Si₅₆H₂₄), in a periodic cell of 10.87 by 10.87 Å at 90° (1.18 nm²) that is 27.5 Å high. Any DFT that went into making the slab beforehand, as for its lattice constants, was done in our DFT code, another plane-wave PAW code.", "dft": "Plane-wave PAW DFT in VASP 6.6.1, with a cutoff of 500 eV, a 2×2 mesh of k-points shifted from Γ by 0.5 and 0.5 of a step, Gaussian smearing of 0.01 eV and a dipole correction. Each gas is one molecule in a box, at the same cutoff. The PAW datasets are VASP's Br_GW, H_GW, Si and Ti_sv_GW, whose projectors are applied in real space on slabs. Structures were converged on r²SCAN+rVV10's own forces, to 0.03 eV/Å unless a doubt says otherwise, by our optimiser, in which a learned potential only chooses the next point. Each energy is then a single point from a fresh start, with its total moment held at a whole number. Where a closed shell on a slab had orbitals that polarise easily, or a narrow gap, a start with opposed moments was tried too, and a triplet if that won, if the gap was narrow or, in r²SCAN+rVV10, if one atom had filled and empty levels close together. A molecule with a small gap was tried at other total moments. Other methods began from r²SCAN+rVV10's moments, and on a slab kept an open shell's total. The lowest state is given, and that search can miss a lower one. The values in HSE06-D3(BJ), rev-vdW-DF2 and RPBE are such single points on r²SCAN+rVV10's structures, and not those methods' own minima or saddles. RPBE has no dispersion term, so can put a state that dispersion binds, as it does a large adsorbed molecule, far too high. Short launches in RPBE start each run, seed its spins, and print the charges of r²SCAN+rVV10's orbitals, which they then hold still. Their energies and forces, of which VASP can warn, aren't used.", "search": "Paths were searched with the potential PET-MAD (PET-MAD-S 1.6, learned from r²SCAN without spin), with D3(BJ) added. From 2 choices of reacting atoms it relaxed 201 poses with the bonds half made, tried to climb from 13 of them to saddles, and drove the bonds from 20 other starts, and found 27 paths, repeats included. A second learned potential made 127 further searches for saddles and relaxed 200 poses of the adsorbed gas. 4 of the lowest paths were then tried in DFT. The record gives one that runs downhill from the gas if there is one, and otherwise the lowest, preferring those without side reactions. Each saddle has a negative curvature in DFT, and was followed down on both sides. A lower path, or another reaction altogether, may exist. Any barrier between the gas and the path's start wasn't searched for in DFT.", "clusters": "A value “on a cluster” is the slab's in HSE06-D3(BJ), plus the named method's less HSE06-D3(BJ)'s on H10Br4Si4Ti, which is cut from each structure around the reacting atoms, with H on its 8 cut bonds. A gas is its own cluster. Those runs are PySCF's, all-electron and scalar-relativistic (X2C), with density fitting and no counterpoise correction. The functionals are in x2c-TZVPPall with added diffuse functions, and the VV10 and rVV10 terms are evaluated on densities that were converged without them. Whatever the cluster leaves out, such as most of a molecule's binding by dispersion, stays the hybrid's. As a test of the cut, the change from r²SCAN+rVV10 to HSE06-D3(BJ) in the barrier differs by 0.08 eV between cluster and slab, or 5% of that value. In six other cases, ωB97M-V's values on a cluster lay a mean 0.07 eV (6%) from its values on the whole slab in our DFT code, mostly binding more, and 0.19 eV (25%) for one adsorption.", "zero_point_terms": "They are harmonic, from the vibrations of 11 atoms at and around the reacting bonds, with all the others held. Each is for r²SCAN+rVV10's own states, and needn't suit a method whose value is between others. DFT's are from central differences of 0.03 Å, which soften the turning of an X–H, so that a free H₂'s or HF's reads up to about 200i cm⁻¹. "}, "known_errors": ["This sort of step hasn't been checked against measurements. Where 17 of our saddles' energies from the gas were set against experiments, mostly for small molecules on silicon and metals, r²SCAN+rVV10 was off by 0.38 eV on average (70% of their mean size), and too low in 16. On the same structures the error was 0.30 eV (55%) in rev-vdW-DF2, 0.28 eV (51%) in RPBE. These checks, and any counts of repeated searches, are from calculations in our DFT code, another code. On our DFT code's structures for 81 cases, VASP's barriers and energies differed from that code's by a mean 0.016 eV in r²SCAN+rVV10 (1.4% of their mean size), by 0.009 eV or less in HSE06-D3(BJ) and RPBE (under 1%), and by 0.031 eV in rev-vdW-DF2 (3%). In the 38 quickest of 64 cases that were repeated whole, r²SCAN+rVV10's values differed by a median 0.013 eV (1%). But three of those searches ended with another path or site, and had values up to fourfold, or 1.5 eV, apart.", "In 97 random steps of this kind, searched with one potential, a second search with twice the tries found a path more than 0.1 eV lower, or one with no barrier, in 16, where barriers averaged 0.9 eV. Three slower ones hadn't ended, and neither search can find a mechanism that wasn't among its routes.", "In our DFT code, a finer k-mesh moved barriers and reaction energies by under 0.01 eV on average (under 1%), and by 0.17 eV at most.", "Energies are electronic ones, extrapolated to no smearing, with no zero-point, thermal or entropy terms and no spin–orbit coupling. They hold for this slab and coverage, and the slab's size wasn't varied for this case."], "reacting_bonds": {"site_and_mechanism": "at a SiH bonded to three Si, with that group's own hydrogen", "bonds_to_form": ["H79–Br82", "Ti81–Si55"], "bonds_to_break": ["Si55–H79"], "bonds_free_to_break_or_stay": ["Ti81–Br82"]}, "outcome": "One saddle was found on the path.", "values": [{"quantity": "barrier", "definition": "The energy of the saddle less that of the path's start.", "eV": {"r²SCAN+rVV10": 1.61, "HSE06-D3(BJ)": 1.44, "rev-vdW-DF2": 1.53, "RPBE": 2.04, "ωB97M-V on a cluster": 1.61}, "agreement": "The slab's 3 methods with dispersion span 0.17 eV, or 11% of r²SCAN+rVV10's value.", "zero_point_term_to_add_eV": {"r²SCAN+rVV10": -0.06}}, {"quantity": "saddle's energy from the gas", "definition": "The energy of the saddle less that of the reactants apart. It's negative where the saddle lies below the gas's level.", "eV": {"r²SCAN+rVV10": 1.22, "HSE06-D3(BJ)": 0.8, "rev-vdW-DF2": 1.1, "RPBE": 2.37, "ωB97M-V on a cluster": 1.03}, "agreement": "The slab's 3 methods with dispersion agree on the sign, and span 0.42 eV, or 34% of r²SCAN+rVV10's value. RPBE, without dispersion, has the same sign as r²SCAN+rVV10.", "zero_point_term_to_add_eV": {"r²SCAN+rVV10": -0.06}}, {"quantity": "reverse barrier", "definition": "The energy of the saddle less that of the path's end.", "eV": {"r²SCAN+rVV10": 0.06, "HSE06-D3(BJ)": 0.1, "rev-vdW-DF2": 0.04, "RPBE": 0.1, "ωB97M-V on a cluster": 0.22}, "agreement": "The slab's 3 methods with dispersion span 0.06 eV.", "zero_point_term_to_add_eV": {"r²SCAN+rVV10": -0.02}}, {"quantity": "largest rise", "definition": "Each method's own largest rise from one state to a later one, between the reactants and the products, among the states that it calculated. In r²SCAN+rVV10 it's from the path's start to the saddle.", "eV": {"r²SCAN+rVV10": 1.61, "HSE06-D3(BJ)": 1.44, "rev-vdW-DF2": 1.53, "RPBE": 2.37, "ωB97M-V on a cluster": 1.61}, "agreement": "The slab's 3 methods with dispersion span 0.17 eV, or 11% of r²SCAN+rVV10's value.", "zero_point_term_to_add_eV": {"r²SCAN+rVV10": -0.06}}, {"quantity": "adsorption energy", "definition": "The energy of the path's start less that of the reactants apart. It's negative where the gas binds, before it reacts. Only places near the reacting sites were searched.", "eV": {"r²SCAN+rVV10": -0.38, "HSE06-D3(BJ)": -0.64, "rev-vdW-DF2": -0.42, "RPBE": 0.33, "ωB97M-V on a cluster": -0.58}, "agreement": "The slab's 3 methods with dispersion agree on the sign, and span 0.26 eV, or 68% of r²SCAN+rVV10's value. RPBE, without dispersion, has the opposite sign to r²SCAN+rVV10.", "zero_point_term_to_add_eV": {"r²SCAN+rVV10": 0.01}}, {"quantity": "reaction energy", "definition": "The energy of the products apart less that of the reactants apart. It's negative where the step releases energy. The surface after was relaxed from this path's end, and may not be in its lowest form.", "eV": {"r²SCAN+rVV10": 1.14, "HSE06-D3(BJ)": 0.74, "rev-vdW-DF2": 1.06, "RPBE": 1.66, "ωB97M-V on a cluster": 0.79}, "agreement": "The slab's 3 methods with dispersion agree on the sign, and span 0.40 eV, or 35% of r²SCAN+rVV10's value. RPBE, without dispersion, has the same sign as r²SCAN+rVV10.", "zero_point_term_to_add_eV": {"r²SCAN+rVV10": -0.06}}, {"quantity": "reaction energy before anything leaves", "definition": "The energy of the path's end less that of the reactants apart.", "eV": {"r²SCAN+rVV10": 1.16, "HSE06-D3(BJ)": 0.7, "rev-vdW-DF2": 1.07, "RPBE": 2.27, "ωB97M-V on a cluster": 0.82}, "agreement": "The slab's 3 methods with dispersion agree on the sign, and span 0.46 eV, or 40% of r²SCAN+rVV10's value. RPBE, without dispersion, has the same sign as r²SCAN+rVV10.", "zero_point_term_to_add_eV": {"r²SCAN+rVV10": -0.04}}, {"quantity": "desorption energy of what leaves", "definition": "The energy of the products apart less that of the path's end. It includes the surface's relaxation afterwards, and no barrier to it was searched for.", "eV": {"r²SCAN+rVV10": -0.02, "HSE06-D3(BJ)": 0.05, "rev-vdW-DF2": -0.01, "RPBE": -0.61, "ωB97M-V on a cluster": -0.02}, "agreement": "The slab's 3 methods with dispersion lie on both sides of zero, and span 0.07 eV.", "zero_point_term_to_add_eV": {"r²SCAN+rVV10": -0.02}}], "rate_constants": {"about": "log₁₀ of rates in s⁻¹ over one saddle at one site, by harmonic transition-state theory. Each takes its method's energies, and r²SCAN+rVV10's quantum vibrations of the atoms that the zero-point terms cover, with those under 50 cm⁻¹ raised to that. The spread is that of the methods with dispersion. It isn't the whole error, since tunnelling, other paths, anharmonic motion and the other atoms' entropy are left out. None is given where a barrier is too low for the theory, or from a molecule that the method binds by under 3kT. They haven't been checked against measurements, and aren't rates of growth or etching.", "tables": [{"of": "From the gas over the saddle. It's for a free site and an ideal gas at 1 Torr, and holds while adsorbed molecules mostly desorb again. None is given where they would mostly fill the site.", "rates": [{"celsius": 100, "log10_per_second": {"r²SCAN+rVV10": -15.9, "HSE06-D3(BJ)": -10.2, "rev-vdW-DF2": -14.3, "RPBE": -31.4, "ωB97M-V on a cluster": -13.4}, "spread_in_decades": 5.7}, {"celsius": 200, "log10_per_second": {"r²SCAN+rVV10": -12.3, "HSE06-D3(BJ)": -7.8, "rev-vdW-DF2": -11.1, "RPBE": -24.6, "ωB97M-V on a cluster": -10.3}, "spread_in_decades": 4.5}, {"celsius": 300, "log10_per_second": {"r²SCAN+rVV10": -10.0, "HSE06-D3(BJ)": -6.3, "rev-vdW-DF2": -9.0, "RPBE": -20.1, "ωB97M-V on a cluster": -8.3}, "spread_in_decades": 3.7}, {"celsius": 400, "log10_per_second": {"r²SCAN+rVV10": -8.3, "HSE06-D3(BJ)": -5.1, "rev-vdW-DF2": -7.4, "RPBE": -16.9, "ωB97M-V on a cluster": -6.9}, "spread_in_decades": 3.2}]}, {"of": "From the path's start over the saddle. The molecule can desorb instead, so this doesn't rank gases by how readily they react.", "rates": [{"celsius": 100, "log10_per_second": {"r²SCAN+rVV10": -8.2, "HSE06-D3(BJ)": -6.0, "rev-vdW-DF2": -7.2, "RPBE": null, "ωB97M-V on a cluster": -8.3}, "spread_in_decades": 2.3}, {"celsius": 200, "log10_per_second": {"r²SCAN+rVV10": -3.8, "HSE06-D3(BJ)": -2.0, "rev-vdW-DF2": -2.9, "RPBE": null, "ωB97M-V on a cluster": -3.8}, "spread_in_decades": 1.8}, {"celsius": 300, "log10_per_second": {"r²SCAN+rVV10": -0.9, "HSE06-D3(BJ)": 0.6, "rev-vdW-DF2": -0.2, "RPBE": null, "ωB97M-V on a cluster": -0.9}, "spread_in_decades": 1.5}, {"celsius": 400, "log10_per_second": {"r²SCAN+rVV10": 1.2, "HSE06-D3(BJ)": 2.4, "rev-vdW-DF2": 1.8, "RPBE": null, "ωB97M-V on a cluster": 1.1}, "spread_in_decades": 1.3}]}]}, "notes": ["A separate search over sites and conformers found no product of this equation alone that lies more than 0.05 eV below this path's.", "HSE06-D3(BJ)'s exact exchange is on VASP's coarser grid (PRECFOCK = Fast). "], "states": {"about": "All of these are r²SCAN+rVV10's, unless a key names another method. An atom's number is its place in the cell, and a bonded neighbour is any atom within about 1.3 times the sum of the covalent radii, which at a saddle can be a mere contact. Energies count from the surface before the step, with any arriving gas far away. An imaginary wavenumber is from DFT's curvature along a direction that the optimiser's model gave, so its size is roughly a lower limit. Stiff vibrations are the harmonic ones above 1300 cm⁻¹, of the atoms around the reacting bonds alone. A slab's gap and edges are those of the whole thin slab at its k-points, surface states and underside included, so they aren't the material's own. Those points omit Γ, so they can overstate even the slab's gap, and serve only to compare states. Where a molecule has no bound empty level, its LUMO is a state of its box. The dipole is the whole cell's, and is positive where its positive end is on top. Bader's charges are left out where their basins were doubtful, and on a slab with covalent bonds between like atoms, where their signs can mislead. Hirshfeld's are on another scale, and are usually several times smaller. ", "in_order": [{"state": "the surface before the step", "is": "a minimum", "lengths_Å": {"Si55–H79": 1.49}, "stiff_vibrations_per_cm": [2153, 2159], "bonded_neighbours_Å": {"Si55": "H79 1.49, Si47 2.35, Si42 2.36, Si54 2.41", "H79": "Si55 1.49"}, "hirshfeld_charges_e": {"Si55": 0.07, "H79": -0.07}, "gap_eV": {"r²SCAN+rVV10": 1.69, "HSE06-D3(BJ)": 2.12}, "band_edges_from_the_vacuum_eV": {"r²SCAN+rVV10": {"highest_filled": -5.25, "lowest_empty": -3.56}, "HSE06-D3(BJ)": {"highest_filled": -5.5, "lowest_empty": -3.38}}, "dipole_e_Å": 0.04}, {"state": "the arriving gas", "is": "a molecule of TiBr₄", "lengths_Å": {"Ti81–Br82": 2.32}, "bonded_neighbours_Å": {"Ti81": "Br83 2.32, Br84 2.32, Br82 2.32, Br85 2.32", "Br82": "Ti81 2.32"}, "hirshfeld_charges_e": {"Br82": -0.17}, "homo_lumo_gap_eV": {"r²SCAN+rVV10": 3.41, "HSE06-D3(BJ)": 4.31}}, {"state": "the path's start", "is": "a minimum", "energy_eV": -0.38, "lengths_Å": {"H79–Br82": 3.09, "Ti81–Si55": 4.37, "Si55–H79": 1.49, "Ti81–Br82": 2.33}, "stiff_vibrations_per_cm": [2153, 2181], "bonded_neighbours_Å": {"Si55": "H79 1.49, Si47 2.35, Si42 2.35, Si54 2.40", "H79": "Si55 1.49", "Ti81": "Br84 2.32, Br83 2.32, Br85 2.33, Br82 2.33", "Br82": "Ti81 2.33"}, "hirshfeld_charges_e": {"Si55": 0.06, "H79": -0.1, "Br82": -0.14}, "gap_eV": {"r²SCAN+rVV10": 0.79, "HSE06-D3(BJ)": 1.48}, "dipole_e_Å": 0.03}, {"state": "the saddle", "is": "a saddle", "energy_eV": 1.22, "lengths_Å": {"H79–Br82": 1.51, "Ti81–Si55": 2.63, "Si55–H79": 2.17, "Ti81–Br82": 3.17}, "angles_deg": {"Si55–H79–Br82": 176, "Ti81–Br82–H79": 46, "H79–Si55–Ti81": 59, "Br82–Ti81–Si55": 78}, "stiff_vibrations_per_cm": [1627, 2179], "bonded_neighbours_Å": {"Si55": "Si47 2.38, Si42 2.39, Si54 2.43, Ti81 2.63", "H79": "Br82 1.51", "Ti81": "Br85 2.33, Br84 2.34, Br83 2.35, Si55 2.63", "Br82": "H79 1.51"}, "hirshfeld_charges_e": {"Si55": -0.11, "H79": -0.01, "Br82": 0.01}, "gap_eV": {"r²SCAN+rVV10": 0.91, "HSE06-D3(BJ)": 1.61}, "dipole_e_Å": -0.14}, {"state": "the path's end", "is": "a minimum", "energy_eV": 1.16, "lengths_Å": {"H79–Br82": 1.43, "Ti81–Si55": 2.56, "Si55–H79": 2.83, "Ti81–Br82": 4.01}, "stiff_vibrations_per_cm": [2165, 2426], "bonded_neighbours_Å": {"Si55": "Si47 2.38, Si42 2.39, Si54 2.43, Ti81 2.56", "H79": "Br82 1.43", "Ti81": "Br83 2.32, Br84 2.33, Br85 2.33, Si55 2.56", "Br82": "H79 1.43"}, "hirshfeld_charges_e": {"Si55": -0.14, "H79": 0.03, "Br82": 0.01}, "gap_eV": {"r²SCAN+rVV10": 1.04, "HSE06-D3(BJ)": 1.69}, "dipole_e_Å": -0.13}, {"state": "the surface after the step", "is": "a minimum", "lengths_Å": {"Ti81–Si55": 2.54}, "stiff_vibrations_per_cm": [2164], "bonded_neighbours_Å": {"Si55": "Si47 2.37, Si42 2.37, Si54 2.42, Ti81 2.54", "Ti81": "Br83 2.32, Br84 2.33, Br85 2.33, Si55 2.54"}, "hirshfeld_charges_e": {"Si55": -0.14}, "gap_eV": {"r²SCAN+rVV10": 1.14, "HSE06-D3(BJ)": 1.84}, "band_edges_from_the_vacuum_eV": {"r²SCAN+rVV10": {"highest_filled": -5.45, "lowest_empty": -4.31}, "HSE06-D3(BJ)": {"highest_filled": -5.71, "lowest_empty": -3.87}}, "dipole_e_Å": -0.08}, {"state": "the leaving gas", "is": "a molecule of HBr", "lengths_Å": {"H79–Br82": 1.42}, "stiff_vibrations_per_cm": [2651], "bonded_neighbours_Å": {"H79": "Br82 1.42", "Br82": "H79 1.42"}, "hirshfeld_charges_e": {"H79": 0.08, "Br82": -0.08}, "homo_lumo_gap_eV": {"r²SCAN+rVV10": 6.77, "HSE06-D3(BJ)": 7.31}}]}, "structures": {"about": "Positions in Å of the reacting groups and the atoms that hold them, with the vacuum along +z. The slab is periodic in its plane, so two bonded atoms may be printed a cell apart. The minima and saddles are r²SCAN+rVV10's.", "the path's start": "Si42 6.87 9.43 13.71; Si47 9.60 12.16 13.73; Si54 10.37 8.65 14.93; Si55 8.67 10.35 14.91; H79 8.28 10.71 16.30; Ti81 7.66 11.91 18.86; Br82 5.76 10.80 18.08; Br83 8.19 13.68 17.45; Br84 7.17 12.80 20.94; Br85 9.48 10.47 19.09", "the saddle": "Si42 6.88 9.41 13.72; Si47 9.59 12.15 13.75; Si54 10.37 8.61 14.93; Si55 8.67 10.34 15.00; H79 6.79 10.62 16.05; Ti81 8.61 10.87 17.58; Br82 5.53 10.88 16.84; Br83 8.09 13.11 18.02; Br84 7.89 8.99 18.77; Br85 10.91 10.84 17.94", "the path's end": "Si42 6.88 9.42 13.77; Si47 9.58 12.15 13.72; Si54 10.39 8.62 14.91; Si55 8.70 10.36 15.01; H79 6.32 10.56 16.52; Ti81 8.99 10.63 17.54; Br82 5.01 10.71 17.09; Br83 8.04 12.70 18.03; Br84 7.96 8.74 18.42; Br85 11.24 10.70 18.15"}, "run_times": ["search for the step's paths with the learned potential PET-MAD and D3(BJ) (85 atoms): 1,973 s on 16 vCPUs (AMD EPYC).", "first guesses at the step's saddles with the learned potential PET-MAD and D3(BJ) (85 atoms): 216 s on 16 vCPUs (AMD EPYC).", "searches for saddles and their ends with a learned potential, and not DFT, 3 runs (85 atoms): 11 to 90 s each on one shared H100.", "relaxations with a learned potential, and not DFT, 2 runs (83 to 85 atoms): 11 to 12 s each on one shared H100.", "checks of the proposed structures with the learned potential PET-MAD and D3(BJ), 2 runs (85 atoms): 20 to 75 s each on 8 vCPUs (AMD EPYC).", "search for the lowest product with the learned potential PET-MAD and D3(BJ) (85 atoms): 121 s on 16 vCPUs (AMD EPYC).", "single points of a molecule or a capped cluster in HSE06-D3(BJ), ωB97M-V, r²SCAN+rVV10, in a triple-zeta basis, in PySCF, 3 runs (2 to 14 atoms): 7 to 73 s each on 8 vCPUs (AMD EPYC, Intel Xeon).", "single points of a molecule or a capped cluster in HSE06-D3(BJ), ωB97M-V, r²SCAN+rVV10, in a triple-zeta basis, in PySCF, 4 runs (17 to 19 atoms): 195 to 271 s each on 16 vCPUs (AMD EPYC, Intel Xeon)."]}